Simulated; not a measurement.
{"formula": "Gd2(SO4)3", "space_group": "R-3c", "property": "band gap", "method": {"name": "HSE06, without phonons or spin–orbit coupling", "program": "dft", "known_error": "In our tests on 19 crystals other than halides to which it gave over 6 eV, HSE06 missed the measured gap, mostly an edge of absorption, by 0.65 eV on average, and was usually too narrow."}, "notes": ["The least direct gap is taken within one spin.", "HSE06 with spin–orbit coupling isn't set up here for magnets.", "Coordinates of k are in the reciprocal axes of the conventional cell.", "The remaining notes are on the crystal's structure and ground state.", "r²SCAN can choose the wrong magnetic order, or give one to a crystal that really has none."], "caution": "The crystal's structure or ground state is in some doubt; see the notes after the results.", "structure": {"cell": {"a": 9.343, "c": 23.934}, "sites": [["Gd", "12c", 0, 0, 0.1425], ["S", "18e", 0.2835, 0, 0.25], ["O", "36f", 0.0257, 0.2062, 0.2003], ["O", "36f", 0.032, 0.2187, 0.9086]], "relaxed_in": "r²SCAN", "starting_structure": "a guess, made by putting other elements into another crystal's structure, and relaxing or resizing it with learned potentials"}, "values": {"band_gap_eV": 7.62, "gap_type": "indirect, but nearly direct", "valence_top_at": "Γ", "conduction_bottom_at": "zone-boundary point k = (0.5, 0, 0.5)", "least_direct_gap_eV": 7.63, "least_direct_gap_at": "Γ", "band_gap_with_spin_orbit_eV": null}, "ground_state": {"method": "r²SCAN", "program": "dft", "energy_above_hull_meV_per_atom": 12, "band_gap_eV": 4.79, "magnetic_order": "ferromagnetic", "kind_of_order_is_decided_in_this_method": false}, "notes_on_the_results": {"notes": ["Both edges belong to the majority spin.", "The remaining notes are on the crystal's structure and ground state.", "The crystal lies 12 meV per atom above another structure of this formula, one built by analogy with a form of Sm₂S₃O₁₂, in space group C2/c.", "The magnetic order is undecided, since the lowest states are too close to rank with confidence."]}, "run_times": {"this_property": ["HSE06 single point with band energies (34 atoms, 2×2×2 k-mesh, bands at 1 k-point, spin-polarised): 3.5 min on 16 vCPUs (Intel Xeon)."]}}